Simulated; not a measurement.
{"formula": "Ag2Al2TeSe3", "space_group": "C2", "property": "point defect", "of": {"defect": "N on Se's site", "site": ["Se", "2b", 0, 0.7369, 0.5]}, "method": {"name": "r²SCAN+rVV10 supercell at one k-point, searched from several starting structures in PBEsol, corrected for its size, and set against HSE06's band edges", "program": "VASP 6.6.1, with our DFT code for the band edges and the permittivity, and pydefect 0.10.1 for the correction", "known_error": "Twenty-four acceptors' levels were 0.26 eV from measured ones on average, and mostly too deep; formation energies were 0.5 eV off for Schottky and Frenkel pairs, nearly all in halides, and a like calculation of neutral oxygen vacancies was 0.8 eV off."}, "notes": ["N₂ is taken as no richer than at 1000 K and 1 bar, and all else is at 0 K.", "The remaining notes are on the crystal's structure and ground state.", "r²SCAN+rVV10 puts Cu's and Ag's filled d levels too high, so such a compound's gap is typically 0.6 to 1.1 eV too narrow, and can close."], "caution": "Some of these results are doubtful; see the notes after them.", "values": {"host_band_gap_eV": 2.19, "stable_charges": [0, -1], "transition_levels": [{"charges": "0/-1", "above_valence_band_eV": 0.09, "below_conduction_band_eV": 2.1, "kind": "probably a shallow acceptor"}], "formation_energy_with_fermi_level_at_valence_band_top_eV": {"0": 3.22, "-1": 3.31}, "formation_energy_with_fermi_level_in_mid_gap_eV": 2.21, "growth_for_these_energies": {"favours_the_defect": "most", "chemical_potentials_from_elements_at_0_K_eV": {"N": -1.57, "Se": -0.47}, "in_equilibrium_with": ["the phases into which the crystal would decompose, in its place", "elemental Te", "solid Ag₂Te from our own calculations", "solid Al₂Se₃ (structure by analogy)", "solid AlN from the Materials Project", "solid AgAlSe₂ from the Materials Project"]}, "unpaired_electrons": {"0": 1, "-1": 0}}, "structure": {"cell": {"a": 12.573, "b": 6.013, "c": 6.137, "beta": 117.71}, "sites": [["Ag", "4c", 0.133, 0, 0.873], ["Al", "4c", 0.129, 0.5251, 0.3892], ["Te", "2a", 0, 0.2886, 0], ["Se", "2b", 0, 0.7369, 0.5], ["Se", "4c", 0.2495, 0.2697, 0.7107]], "relaxed_in": "r²SCAN+rVV10", "starting_structure": "a calculated one from the Open Quantum Materials Database"}, "ground_state": {"method": "r²SCAN+rVV10", "program": "our DFT code", "energy_above_hull_meV_per_atom": 29, "magnetic_order": "none"}, "notes_on_the_results": {"notes": ["Charges from +1 to −1 were calculated, in a supercell of 48 atoms whose images lie 11.1 Å apart. There, at one mean-value k-point, away from Γ, VASP relaxed nine defect structures with PBEsol, and then, with r²SCAN+rVV10, the best at each charge that the defect held. A relaxation stops, often at its first step in the second functional, once it is predicted to gain under 4 meV more in the first or 8 meV in the second, and that gain is counted. One that runs out of steps may have up to 50 meV left. The size correction (after Kumagai and Oba) uses a static permittivity of 8.4 to 8.9 by axis. Of two sites it is on the one that is lowest at a charge of −1, by 0.06 eV in PBEsol. Its other charges were started only there, and on another site its levels may differ.", "Aligned by the mean electrostatic potential, HSE06's valence-band top lies 0.38 eV below r²SCAN+rVV10's, and its conduction-band bottom 0.15 eV above r²SCAN+rVV10's, whose gap is 1.67 eV with the supercell's settings. These values leave out spin–orbit coupling, which narrows the ground state's gap by 0.06 eV. Unless it is said below, a deep level stays put while those edges move, so its depth changes by that edge's shift.", "At a charge of 0 the hole has a wide orbital made of the band's own states, so that hole's energy is counted from the valence-band top, and moves with it from r²SCAN to HSE06.", "At a charge of −1, it has 2 Al at 1.80 Å and 2 Ag at 2.26 Å, where Se had 2 Al at 2.40 Å and 2 Ag at 2.64 Å, and lies 0.4 Å off the site. At a charge of 0, with one unpaired electron, it has 2 Al at 1.80 Å and 2 Ag at 2.25 Å, where Se had 2 Al at 2.40 Å and 2 Ag at 2.64 Å, and lies 0.3 Å off the site.", "These energies put the crystal 29 meV per atom above its competing phases of other formulas, which is within the functional's error, so it is taken as level with them, which narrows the chemical potentials' range or fixes them.", "With the Fermi level at the valence-band top, the formation energy is 3.45 eV at a charge of +1. By these runs that charge is never stable, and in a larger cell the defect may not keep it.", "The level (0/−1) is probably shallow, since nearly all of its depth is the correction for the cell's size. Only the nearest neighbours are listed, so longer bonds may be left out."]}, "run_times": {"this_property": ["Our DFT code, r²SCAN single point, 2 runs (8 atoms): 8 s (50 k-points) and 30 s (200 k-points) on 4 vCPUs.", "Our DFT code, r²SCAN single point with band energies, 2 runs (8 atoms, 50 k-points): 9 s (bands at 5 k-points) and 18 s (bands at 106 k-points) on 4 vCPUs (AMD EPYC).", "Our DFT code, HSE06 single point with band energies (8 atoms, 50 k-points, bands at 3 k-points): 92 s on 16 vCPUs (AMD EPYC).", "Our DFT code, r²SCAN single point with band energies (8 atoms, 5×5×5 k-mesh, bands at 4 k-points): 18 s on 4 vCPUs (AMD EPYC).", "Our DFT code, r²SCAN DFPT Γ-point phonons, permittivity and Born charges with their ground state (8 atoms, 75 k-points, 7×7×7 k-mesh for the density and further k-points of its own for the field's response): 78 s on 16 vCPUs (AMD EPYC).", "pydefect, finite-size charge corrections, 9 runs: 3 to 4 s each on 4 vCPUs (AMD EPYC), summing to 32 s.", "Its runs, timed or not, include those on the perfect crystal, and any on an element, but not those behind its hull of competing phases."]}}